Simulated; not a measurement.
{"formula": "AuInS2", "space_group": "P6_3/mmc", "property": "Seebeck coefficient against doping and temperature", "of": {"carriers": "electrons"}, "method": {"name": "Boltzmann equation at a constant relaxation time, on HSE06's bands with spin–orbit coupling, as our own script fitted them to its levels and r²SCAN's", "program": "The DFT code and BoltzTraP2 26.3.1", "known_error": "In our only tests with gaps over 1 eV in r²SCAN, on three oxides and TiCoSb, whose gaps reach 2.2 eV, it fell short of all 14 measured coefficients, typically by a third. Our checks add no k-points between the lines that a note describes, so a value can occasionally be off by several times what they show, above all where many bands cross near an edge, as in a supercell."}, "notes": ["Each mass is that of one parabolic band with as many electrons and the same conductivity or Seebeck coefficient.", "The values without an axis are for grains of all orientations side by side.", "While one sign of carrier conducts, the coefficient depends on how the relaxation time changes with energy, and not on its length. The second set of values has scattering in proportion to the density of states, which in doped crystals missed measurements by more, nearly always falling short, and sometimes had the wrong sign.", "Doping only moves the Fermi level in the static crystal's bands, which is crude at 10²¹ per cm³. Phonon drag and polarons are left out, and whether the crystal can be so doped or so heated isn't calculated.", "The remaining notes are on the crystal's structure and ground state.", "The gap in r²SCAN is typically 20 to 30% too narrow, by our tests."], "caution": "Some of these results are doubtful; see the notes after them.", "structure": {"cell": {"a": 3.882, "c": 14.609}, "sites": [["Au", "2c", "1/3", "2/3", 0.25], ["In", "2a", 0, 0, 0], ["S", "4f", "1/3", "2/3", 0.0937]], "relaxed_in": "r²SCAN", "starting_structure": "a calculated one, made by putting other elements into a structure from the Materials Project or the Crystallography Open Database and relaxing it with the learned potential PET-OMat"}, "values": {"net_doping_per_cm3": [1e+18, 1e+19, 1e+20, 1e+21], "seebeck_coefficient_microvolt_per_K": {"300 K": [-306, -133, -76, null], "600 K": [-432, -250, -135, null], "900 K": [-528, -338, -184, null]}, "seebeck_coefficient_with_scattering_by_density_of_states_microvolt_per_K": {"300 K": [-258, -88, -7, null], "600 K": [-341, -153, -31, null], "900 K": [-406, -214, -70, null]}, "seebeck_coefficient_by_axis_microvolt_per_K": {"a": {"300 K": [-306, -134, -77, null], "600 K": [-433, -251, -136, null], "900 K": [-530, -339, -185, null]}, "c": {"300 K": [-307, -133, -75, null], "600 K": [-431, -248, -134, null], "900 K": [-526, -336, -183, null]}}, "conductivity_over_relaxation_time_1e18_per_ohm_m_s": {"300 K": [0.12, 1.2, 10, null], "600 K": [0.12, 1.1, 10, null], "900 K": [0.11, 1.0, 9.7, null]}, "conductivity_over_relaxation_time_by_axis_1e18_per_ohm_m_s": {"a": {"300 K": [0.1, 0.99, 8.6, null], "600 K": [0.095, 0.93, 8.4, null], "900 K": [0.088, 0.87, 8.1, null]}, "c": {"300 K": [0.17, 1.6, 14, null], "600 K": [0.16, 1.5, 13, null], "900 K": [0.14, 1.4, 13, null]}}, "undoped_seebeck_coefficient_microvolt_per_K": {"900 K": -442}, "undoped_seebeck_coefficient_with_scattering_by_density_of_states_microvolt_per_K": {"900 K": -963}, "undoped_seebeck_coefficient_by_axis_microvolt_per_K": {"a": {"900 K": -498}, "c": {"900 K": -378}}, "undoped_conductivity_over_relaxation_time_1e18_per_ohm_m_s": {"900 K": 0.00016}, "undoped_conductivity_over_relaxation_time_by_axis_1e18_per_ohm_m_s": {"a": {"900 K": 0.00013}, "c": {"900 K": 0.00023}}, "undoped_carriers_of_each_sign_per_cm3": {"900 K": 1100000000000000.0}, "fermi_level_above_the_conduction_band_bottom_eV": {"300 K": [-0.02, 0.06, 0.24, null], "600 K": [-0.11, 0.02, 0.21, null], "900 K": [-0.24, -0.05, 0.18, null]}, "conductivity_mass_in_electron_masses": {"300 K": [0.23, 0.23, 0.27, null], "600 K": [0.24, 0.25, 0.28, null], "900 K": [0.27, 0.27, 0.29, null]}, "seebeck_mass_in_electron_masses": {"300 K": [0.23, 0.24, 0.57, null], "600 K": [0.31, 0.34, 0.57, null], "900 K": [0.44, 0.46, 0.6, null]}, "highest_power_factor_over_relaxation_time_1e10_W_per_m_K2_s": {"300 K": 6.5, "600 K": 21, "900 K": 41}, "doping_at_that_power_factor_per_cm3": {"300 K": 2e+20, "600 K": 3e+20, "900 K": 4e+20}, "seebeck_coefficient_at_that_power_factor_microvolt_per_K": {"300 K": -63, "600 K": -95, "900 K": -111}, "with_a_coefficient_of_at_least_100_microvolt_per_K": {"highest_power_factor_over_relaxation_time_1e10_W_per_m_K2_s": {"300 K": 2.3, "600 K": 21}, "doping_at_that_power_factor_per_cm3": {"300 K": 2e+19, "600 K": 2e+20}, "seebeck_coefficient_at_that_power_factor_microvolt_per_K": {"300 K": -101, "600 K": -100}}, "gap_of_these_bands_eV": 1.82}, "ground_state": {"method": "r²SCAN", "program": "dft", "energy_above_hull_meV_per_atom": 0, "magnetic_order": "none"}, "notes_on_the_results": {"notes": ["The bands are r²SCAN's, corrected by a fit to HSE06's own levels at 40 k-points. Near the edges the fit misses a point that is left out of it by about 3 meV, on average.", "The bands have a gap of 1.82 eV, against a gap of 1.26 eV in r²SCAN with spin–orbit coupling.", "The sums count the calculated bands' states within 1.2 eV of the band edges, with BoltzTraP2's limit on the Fermi function's argument (fd._FD_XMAX) set to 60. For the second set, our script finds the mean squared velocity at each energy in bins of 0.005 meV, on up to eight randomly shifted k-meshes.", "BoltzTraP2 interpolated the bands from 455 k-points that symmetry leaves distinct, and misses further points near the edges by about 1 meV. The crystal's lattice planes lie up to 14.6 Å apart, so each k-point near a band edge was put on a line of 12 across the zone, at right angles to those planes. As a check, the sums were repeated with lines of half as many, and with a Fourier series that is smoother from one line to the next, each time with other random shifts. That changes the given tables of Seebeck coefficients and conductivities by 3% or less, with a coefficient's size taken as at least 86 μV/K and at most 500.", "The undoped values hang on the gap, and the coefficient above all on the assumption that electrons and holes have the same relaxation time. At 900 K they hold only for a perfect crystal, since a real one's defects can outnumber so few carriers. At 300 and 600 K so few carriers cross the gap that they aren't given.", "A null Seebeck coefficient at one doping is where the Fermi level would lie over 0.5 eV beyond the gap, which wasn't calculated.", "The highest power factor is sought among the dopings of 10¹⁷ to 10²¹ per cm³ that give the coefficient the carriers' own sign, and leave the Fermi level within 0.5 eV of the gap. At 300 and 600 K its coefficient is under 100 μV/K in size, so the carriers' own conduction of heat would leave a poor thermoelectric."]}, "run_times": {"this_property": ["r²SCAN+SOC single point with band energies, 3 runs (8 atoms, 72 k-points): from 8 s (bands at 28 k-points) to 12 s (bands at 119 k-points) on 16 vCPUs (AMD EPYC), summing to 31 s.", "r²SCAN+SOC single point with band energies, 2 runs (8 atoms, 72 k-points): 22 s (bands at 9 k-points) and 27 s (bands at 10 k-points) on 4 vCPUs (Intel Xeon).", "Gaussian-process model of a hybrid's correction to the bands, 3 runs: 1 s each on 4 vCPUs (Intel Xeon), summing to 3 s.", "HSE06+SOC single point with band energies, 2 runs (8 atoms, 50 k-points, light settings): 84 s (bands at 18 k-points) and 93 s (bands at 12 k-points) on 16 vCPUs (AMD EPYC).", "r²SCAN+SOC single point with band energies, 2 runs (8 atoms, 72 k-points, bands at 135 k-points): 55 to 56 s each on 16 vCPUs (Intel Xeon).", "BoltzTraP2, band interpolation and Boltzmann transport, 3 runs (8 atoms, 8 bands): from 21 s to 28 s (both of those: 455 irreducible k-points) on 4 vCPUs (Intel Xeon), summing to 72 s.", "Together these used 93 vCPU-minutes."]}}